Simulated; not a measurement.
{"formula": "Cs5AsSe4F2", "space_group": "Amm2", "property": "refractive index and optical absorption", "method": {"name": "r²SCAN+rVV10 by independent particles, moved to HSE06's gap, without excitons, local fields, phonons or spin–orbit coupling", "program": "dft", "known_error": "In our tests on 54 crystals with direct gaps over 1.2 eV, it missed the refractive index measured below the gap by 3% on average, while Abbe numbers were about a quarter too high, and absorption near the edge was often only half the measured."}, "notes": ["The onsets share the error of HSE06's gap. In our tests on 150 semiconductors to which it gave 1 to 4 eV, HSE06 missed the measured gap by 0.3 eV on average, and was up to about 1 eV too narrow in ionic ones.", "Coordinates of k are in the reciprocal axes of the conventional cell.", "The remaining notes are on the crystal's structure and ground state.", "The gap in r²SCAN+rVV10 is typically 20 to 30% too narrow, by our tests."], "structure": {"cell": {"a": 9.119, "b": 12.535, "c": 7.984}, "sites": [["Cs", "2a", 0, 0, 0], ["Cs", "8f", 0.2207, 0.2029, 0.3727], ["As", "2b", 0.5, 0, 0.879], ["Se", "4c", 0.2921, 0, 0.7094], ["Se", "4e", 0.5, 0.1462, 0.0558], ["F", "4d", 0, 0.2136, 0.11]], "relaxed_in": "r²SCAN+rVV10", "starting_structure": "a calculated one from the Alexandria database"}, "values": {"refractive_index_at_long_wavelengths": 1.86, "electronic_permittivity": 3.45, "refractive_index_at_589_nm": 1.94, "refractive_index_at_589_nm_by_polarisation": {"along a": 1.95, "along b": 1.92, "along c": 1.94}, "birefringence_at_long_wavelengths": 0.022, "birefringence_at_589_nm": 0.025, "abbe_number": null, "onset_of_direct_absorption_at_1_per_μm_eV": 2.72, "onset_above_band_gap_eV": 0.4, "onset_of_direct_absorption_at_10_per_μm_eV": 3.33, "direct_absorption_at_589_nm_per_μm": 0, "efficiency_of_an_ideal_solar_cell_0.5_μm_thick_by_direct_absorption_percent": 7.3}, "ground_state": {"method": "r²SCAN+rVV10", "program": "dft", "energy_above_hull_meV_per_atom": 87, "magnetic_order": "none"}, "notes_on_the_results": {"notes": ["Every transition is moved up by 0.73 eV, which makes the least direct gap 2.33 eV, as in HSE06. That is also its band gap, to within 0.02 eV.", "The transition across r²SCAN+rVV10's least direct gap, at the zone-boundary point k = (0, 1, 0), is forbidden or nearly so: its Kane energy 2|p|²/m is under 0.01 eV. No transition at that point up to 3.0 eV higher has a mean Kane energy of 1 eV.", "Direct absorption that is under 1 per μm, but can still matter in a thick piece, begins at the least direct gap of 2.33 eV.", "Some polarisation reaches 1 per μm at 2.66 eV, and at 2.75 eV all of them do, a spread of 0.09 eV. By axis, it is first reached at 2.75 eV along a, 2.75 eV along b and 2.66 eV along c.", "Up to 9 eV, the mean ε₂, smoothed by 0.1 eV, has 5 peaks, of which the lowest in energy and the most prominent are 1.6 at 3.5 eV, 4.0 at 5.6 eV, 5.5 at 6.5 eV and 4.1 at 8.7 eV.", "The mean index rises by 0.0887 from 656 to 486 nm, for an Abbe number of 10.6, which doesn't count, since the crystal absorbs at or near those wavelengths.", "Sunlight (AM1.5G) offers 8.6 mA/cm² above the band gap of 2.32 eV, of which a film 500 nm thick on a mirror, with no reflection at its front, absorbs 4.0. With only the radiative loss of a perfect absorber with that gap, a film's efficiency would be 7.3%."]}, "run_times": {"this_property": ["HSE06 single point with band energies (12 atoms, 3×3×3 k-mesh, bands at 5 k-points): 26 s on 16 vCPUs (Intel Xeon).", "r²SCAN+rVV10 single point with independent-particle optics (12 atoms, 45 k-points, 146 bands, k·p interpolation between the k-points): 1.8 min on 4 vCPUs (Intel Xeon).", "r²SCAN+rVV10 single point with independent-particle optics (12 atoms, 45 k-points, 1 k-point for the optics, 26 empty bands): 68 s on 4 vCPUs (Intel Xeon).", "Together these used 19 vCPU-minutes."]}}